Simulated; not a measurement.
{"material": "amorphous SiO₂/largely crystalline HfO₂ with an oxide layer of 50% Pm and 50% Zr, at 3.6×10¹⁴ cations/cm²", "family": "thinner and thicker dipole layers between amorphous silica and largely crystalline hafnia", "design": {"dopant": "Pm", "codopant": "Zr", "share": 50, "cations": 4}, "added_cations_1e14_per_cm2": {"Pm": 1.81, "Zr": 1.81}, "method": "Learned potentials made this structure. NEP89 quenched the two films, and PET-MAD relaxed them, and then, with every mass set to 25 u, melted the middle of the stack at 5000 K, held it at 3200 K for 4.5 ps, cooled it to 1400 K in 9 ps and then to 100 K, and relaxed it. r²SCAN in our DFT code at 500 eV (PAW, Γ point, dipole correction) then relaxed it for up to 12 steps, towards 0.12 eV/Å. Atoms tagged 0 stayed where the potentials put them, and those tagged 2 moved as one body. The undoped stacks' and crystalline oxides' values were calculated beforehand in our DFT code, with the same PAW files. A threshold shift is the vacuum step of a blank, which is the same stack with a layer of HfO₂, less this stack's. The learned potential is poor for open 4f shells, so it melted La in place of Pm, and only the DFT relaxation tells the two apart. There Pm is trivalent, with its 4f electrons held in the core, so their levels are left out of the gap. The blank's layer has as many cations as this one. What HSE06 adds to the blank is taken from a blank with eight. No cell was tested for whether bonds still join the silica to the hafnia.", "check_against_measurements": "At this dose the method failed its check. With La, Al and Y, mean shifts from the blank were 0.165 V off, where predicting no shift gives 0.166, though the three came out in the measured order. From the stack with no layer, which wasn't the check's zero, they were 0.05 V off. The measured values were interpolated or scaled from other doses, and the other elements and quantities are unchecked at this one. No measured shift was compared for Pm. No measured shift was compared for Zr.", "limits": "There is no silicon channel, gate metal or fixed charge, and the layer was put at the interface by hand. The potentials have no explicit long-range electrostatics. PET-MAD's energies favour large dipoles more than r²SCAN's do, so it probably exaggerates differences between layers. The slab's free faces can set its gap. The melt's height is fixed by an assumed volume for each oxide, which the added thickness mostly repeats.", "note": "This is one small glass. Its step scatters from glass to glass by 0.6 to 1.2 V, depending on the layer, so only the mean of many is a prediction. A state's shares are as our DFT code divides it among the atoms, and another division would give other shares.", "caution": "Some of these results are doubtful; see the notes after them.", "zero_of_the_shifts": "The blank only adds HfO₂ to HfO₂, which should shift nothing, yet its vacuum step lies 0.21 ± 0.05 V from that of the stack with no layer, for an unknown cause. So the zero of these shifts is unsure by about that much, and those from the blank were mostly more negative than the measured ones.", "threshold_shift_of_all_cells_V": {"mean": -0.258, "standard_error": 0.069, "cells": 127, "mean_from_the_stack_with_no_layer": -0.045}, "r2SCAN": {"vacuum_step_hafnia_less_silica_eV": -0.824, "slab_gap_eV": 4.298, "highest_filled_state_shares": {"Si": 0.0, "O": 0.95, "Hf": 0.05, "Pm": 0.0, "Zr": 0.0}, "lowest_empty_state_shares": {"Si": 0.02, "O": 0.45, "Hf": 0.39, "Pm": 0.02, "Zr": 0.13}, "threshold_shift_V": -0.762, "largest_force_left_eV_per_angstrom": 0.112, "dopants": {"Pm": {"effective_coordination_number": 4.84, "oxygen_bond_angstrom": 2.359, "share_of_its_oxygens_on_Si": 0.55, "share_of_its_oxygens_on_Hf": 0.55}, "Zr": {"effective_coordination_number": 5.23, "oxygen_bond_angstrom": 2.067, "share_of_its_oxygens_on_Si": 0.27, "share_of_its_oxygens_on_Hf": 0.82}}, "Si_O_Si_bridges": 42, "oxygens_on_one_Si": 12, "O_O_bonds": 0}, "structure_from_the_learned_potentials": {"cell_angstrom": [10.5, 10.5, 28.0], "elements": "Si Si Si Si O Si O O O O O O O O Si O Si O O O O Si Si O Si O Si Si O Si O Si O O Si O O Si Si O Si O O O Si O Si O O O O O O O O Si O O O Si O O O O O O Si O O O Si O O O O Hf Hf Hf O O Hf O Hf O Hf O O Hf O O Hf Hf O O Hf Hf O O Hf Hf O O O O Hf O O Hf O Hf O O Hf O O O O O O O Hf O O O O Hf Hf O O O O O Hf Hf O O O O O O O O Hf Hf O O O Pm O O Zr O O Pm Zr", "tags": "10110101010010101001100110010000001010010001110011011111001011010101111012222222211112211112212111111122111221212121221211121121221112221212222211111111111", "positions_angstrom": [[6.274, 8.878, 13.023], [0.029, 0.477, 6.255], [7.874, 3.017, 11.487], [2.993, 1.32, 10.021], [0.359, 4.674, 5.616], [0.787, 10.441, 11.248], [9.82, 3.483, 7.638], [0.82, 1.47, 13.774], [0.684, 6.24, 7.826], [7.536, 9.29, 12.073], [0.181, 1.954, 5.604], [3.672, 9.9, 7.907], [0.023, 7.443, 10.053], [10.15, 7.222, 5.627], [4.242, 3.988, 9.499], [7.643, 7.976, 5.705], [10.317, 6.074, 9.169], [6.54, 6.491, 7.503], [8.519, 3.264, 5.335], [7.607, 1.395, 11.601], [4.904, 5.968, 14.208], [5.299, 6.483, 8.515], [2.772, 0.63, 7.306], [2.884, 4.712, 9.946], [8.311, 10.486, 11.343], [7.267, 3.893, 7.557], [9.726, 9.904, 8.776], [1.734, 4.959, 11.035], [4.418, 3.445, 8.007], [9.18, 8.419, 6.132], [9.658, 9.838, 5.456], [4.358, 3.107, 6.436], [4.987, 6.878, 5.424], [2.139, 1.494, 8.534], [1.488, 5.668, 15.7], [1.559, 10.446, 6.464], [5.804, 10.174, 13.896], [0.732, 6.16, 6.196], [6.57, 6.749, 5.915], [5.121, 8.003, 9.178], [3.713, 6.039, 6.087], [9.44, 8.628, 7.751], [3.912, 6.239, 7.691], [6.479, 3.669, 12.036], [3.892, 9.079, 9.277], [5.016, 8.238, 12.315], [8.556, 4.02, 8.512], [9.779, 0.637, 7.7], [9.158, 3.444, 12.371], [2.979, 5.628, 16.478], [2.232, 6.563, 5.694], [0.553, 9.97, 9.69], [5.352, 5.223, 9.592], [1.451, 9.034, 11.832], [8.207, 3.271, 9.9], [1.472, 7.835, 10.681], [7.074, 5.351, 5.264], [8.817, 5.601, 8.835], [1.668, 4.041, 12.314], [9.993, 3.36, 6.027], [1.188, 6.733, 14.51], [1.794, 1.199, 11.148], [3.708, 4.437, 5.739], [3.843, 10.412, 10.254], [3.584, 1.677, 6.347], [0.381, 4.917, 10.154], [7.146, 3.866, 5.933], [4.05, 2.54, 10.31], [2.595, 8.159, 9.596], [8.472, 10.114, 9.774], [6.267, 6.515, 14.931], [5.812, 2.971, 5.702], [4.418, 7.547, 18.331], [0.735, 6.592, 22.683], [7.738, 6.592, 22.676], [4.238, 10.473, 21.205], [5.987, 2.638, 22.306], [7.737, 10.475, 21.207], [5.987, 4.108, 20.913], [9.489, 6.636, 20.72], [9.486, 2.637, 22.312], [9.558, 8.029, 17.747], [7.953, 3.74, 16.283], [0.678, 0.47, 19.124], [2.476, 6.396, 18.485], [5.988, 6.636, 20.72], [9.488, 4.108, 20.922], [0.26, 3.307, 13.584], [6.981, 7.728, 14.058], [4.541, 2.327, 18.163], [9.563, 5.994, 18.323], [7.738, 5.223, 21.203], [7.733, 3.785, 22.733], [6.311, 7.018, 16.456], [0.738, 5.225, 21.208], [5.874, 6.111, 18.262], [8.351, 10.225, 14.897], [5.964, 4.433, 17.063], [2.607, 1.452, 18.588], [3.888, 9.184, 17.303], [2.057, 8.33, 18.216], [3.717, 8.585, 15.505], [2.484, 1.388, 20.723], [2.486, 9.361, 20.922], [6.68, 0.634, 15.352], [8.839, 5.6, 16.47], [7.382, 1.872, 17.236], [0.735, 10.475, 21.208], [5.989, 1.385, 20.722], [9.24, 1.69, 18.61], [2.483, 6.639, 20.725], [0.363, 9.354, 15.577], [4.237, 5.224, 21.204], [4.123, 3.295, 14.994], [4.239, 6.59, 22.678], [9.142, 3.584, 18.05], [9.486, 9.36, 20.917], [4.238, 3.783, 22.731], [4.223, 0.006, 19.097], [5.988, 9.357, 20.916], [5.983, 1.01, 18.555], [7.678, 5.692, 19.055], [10.029, 0.813, 17.044], [0.737, 1.342, 22.683], [0.816, 5.397, 19.176], [10.062, 0.712, 15.077], [2.487, 2.637, 22.308], [7.156, 5.122, 14.672], [7.736, 9.034, 22.733], [0.734, 9.035, 22.734], [6.694, 2.557, 14.817], [2.191, 3.073, 17.64], [3.938, 3.799, 16.881], [2.486, 7.887, 22.31], [4.238, 9.032, 22.732], [0.737, 3.785, 22.736], [4.121, 5.133, 18.924], [7.737, 1.342, 22.682], [5.652, 10.317, 16.913], [4.236, 1.341, 22.677], [2.487, 4.11, 20.919], [9.486, 1.388, 20.726], [5.988, 7.886, 22.306], [9.486, 7.886, 22.306], [9.323, 2.667, 15.13], [1.03, 4.248, 15.161], [1.962, 6.533, 11.539], [3.178, 7.752, 13.595], [0.741, 6.328, 16.977], [7.819, 0.307, 19.139], [0.526, 9.469, 17.607], [2.398, 0.122, 17.133], [9.848, 0.113, 11.956], [9.42, 7.563, 15.302], [5.627, 3.958, 13.845]]}, "structure_after_r2SCAN": {"cell_angstrom": [10.5, 10.5, 28.0], "elements": "Si Si Si Si O Si O O O O O O O O Si O Si O O O O Si Si O Si O Si Si O Si O Si O O Si O O Si Si O Si O O O Si O Si O O O O O O O O Si O O O Si O O O O O O Si O O O Si O O O O Hf Hf Hf O O Hf O Hf O Hf O O Hf O O Hf Hf O O Hf Hf O O Hf Hf O O O O Hf O O Hf O Hf O O Hf O O O O O O O Hf O O O O Hf Hf O O O O O Hf Hf O O O O O O O O Hf Hf O O O Pm O O Zr O O Pm Zr", "tags": "10110101010010101001100110010000001010010001110011011111001011010101111012222222211112211112212111111122111221212121221211121121221112221212222211111111111", "positions_angstrom": [[6.307, 8.863, 13.02], [0.029, 0.477, 6.255], [7.915, 3.006, 11.481], [3.001, 1.314, 10.021], [0.359, 4.674, 5.616], [0.812, 10.412, 11.243], [9.82, 3.483, 7.638], [0.898, 1.442, 13.738], [0.684, 6.24, 7.826], [7.549, 9.266, 12.043], [0.181, 1.954, 5.604], [3.672, 9.9, 7.907], [0.048, 7.426, 10.067], [10.15, 7.222, 5.627], [4.251, 3.985, 9.498], [7.643, 7.976, 5.705], [10.323, 6.066, 9.176], [6.54, 6.491, 7.503], [8.519, 3.264, 5.335], [7.652, 1.385, 11.595], [4.954, 5.978, 14.173], [5.299, 6.483, 8.515], [2.772, 0.63, 7.306], [2.895, 4.715, 9.932], [8.331, 10.467, 11.339], [7.267, 3.893, 7.557], [9.726, 9.904, 8.776], [1.751, 4.943, 11.031], [4.418, 3.445, 8.007], [9.18, 8.419, 6.132], [9.658, 9.838, 5.456], [4.358, 3.107, 6.436], [4.987, 6.878, 5.424], [2.139, 1.494, 8.534], [1.53, 5.658, 15.653], [1.559, 10.446, 6.464], [5.883, 10.18, 13.875], [0.732, 6.16, 6.196], [6.57, 6.749, 5.915], [5.131, 8.007, 9.167], [3.713, 6.039, 6.087], [9.44, 8.628, 7.751], [3.912, 6.239, 7.691], [6.511, 3.652, 12.001], [3.9, 9.078, 9.279], [5.022, 8.242, 12.335], [8.556, 4.02, 8.512], [9.779, 0.637, 7.7], [9.2, 3.438, 12.357], [3.023, 5.584, 16.424], [2.232, 6.563, 5.694], [0.558, 9.954, 9.682], [5.359, 5.222, 9.586], [1.482, 9.011, 11.835], [8.238, 3.261, 9.892], [1.501, 7.811, 10.694], [7.074, 5.351, 5.264], [8.817, 5.601, 8.835], [1.703, 4.011, 12.297], [9.993, 3.36, 6.027], [1.224, 6.724, 14.463], [1.804, 1.178, 11.138], [3.708, 4.437, 5.739], [3.859, 10.41, 10.252], [3.584, 1.677, 6.347], [0.394, 4.909, 10.155], [7.146, 3.866, 5.933], [4.052, 2.538, 10.303], [2.611, 8.148, 9.599], [8.475, 10.102, 9.766], [6.336, 6.495, 14.891], [5.812, 2.971, 5.702], [4.508, 7.496, 18.264], [0.836, 6.544, 22.631], [7.84, 6.543, 22.624], [4.339, 10.424, 21.154], [6.088, 2.589, 22.254], [7.839, 10.426, 21.155], [6.088, 4.06, 20.861], [9.591, 6.588, 20.668], [9.588, 2.589, 22.261], [9.609, 7.998, 17.692], [8.024, 3.706, 16.232], [0.777, 0.417, 19.07], [2.571, 6.371, 18.434], [6.09, 6.587, 20.668], [9.589, 4.06, 20.87], [0.302, 3.268, 13.572], [7.056, 7.709, 14.027], [4.64, 2.263, 18.096], [9.657, 5.919, 18.27], [7.839, 5.174, 21.151], [7.835, 3.737, 22.681], [6.422, 6.987, 16.42], [0.839, 5.176, 21.157], [5.976, 6.065, 18.213], [8.428, 10.173, 14.891], [6.049, 4.399, 17.023], [2.708, 1.385, 18.534], [3.982, 9.13, 17.22], [2.157, 8.296, 18.16], [3.794, 8.498, 15.436], [2.585, 1.34, 20.672], [2.588, 9.312, 20.87], [6.772, 0.616, 15.318], [8.928, 5.56, 16.41], [7.464, 1.838, 17.199], [0.837, 10.427, 21.157], [6.09, 1.337, 20.671], [9.336, 1.64, 18.56], [2.585, 6.591, 20.673], [0.429, 9.289, 15.547], [4.339, 5.175, 21.152], [4.186, 3.274, 14.975], [4.34, 6.541, 22.627], [9.237, 3.536, 17.992], [9.588, 9.311, 20.865], [4.339, 3.734, 22.68], [4.317, -0.058, 19.044], [6.089, 9.309, 20.864], [6.073, 0.944, 18.501], [7.778, 5.632, 19.008], [10.129, 0.766, 16.996], [0.838, 1.294, 22.632], [0.919, 5.358, 19.118], [10.153, 0.64, 15.034], [2.588, 2.588, 22.257], [7.199, 5.095, 14.637], [7.837, 8.985, 22.682], [0.835, 8.986, 22.682], [6.764, 2.538, 14.771], [2.274, 3.015, 17.61], [4.005, 3.766, 16.871], [2.587, 7.839, 22.258], [4.339, 8.984, 22.681], [0.839, 3.737, 22.684], [4.21, 5.088, 18.854], [7.839, 1.294, 22.631], [5.738, 10.267, 16.852], [4.338, 1.292, 22.626], [2.589, 4.061, 20.868], [9.588, 1.34, 20.674], [6.089, 7.837, 22.254], [9.588, 7.838, 22.254], [9.382, 2.594, 15.088], [1.071, 4.23, 15.134], [2.0, 6.512, 11.55], [3.262, 7.603, 13.58], [0.797, 6.34, 16.925], [7.919, 0.255, 19.087], [0.619, 9.421, 17.559], [2.495, 0.075, 17.063], [9.87, 0.075, 11.948], [9.46, 7.553, 15.371], [5.67, 3.928, 13.818]]}, "notes_on_the_results": {"known_limit": "Where our DFT code holds a lanthanide's 4f shell in the core, it uses pslibrary's PAW files with an added f projector. That projector was set by agreement with VASP, so a repeat in VASP isn't wholly independent. "}, "run_times": ["melt and quench of 2 cells with the learned potential PET-MAD, 64 runs (155 atoms): 2,363 to 4,359 s each on 4 vCPUs (AMD EPYC, Intel Xeon).", "r²SCAN relaxation in our DFT code, 127 runs (155 atoms): 109 to 729 s each on 16 vCPUs (AMD EPYC, Intel Xeon).", "HSE06 single point in our DFT code, 4 runs (155 atoms): 402 to 594 s each on 16 vCPUs (AMD EPYC)."]}